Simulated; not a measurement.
{"formula": "CdGeAs2", "space_group": "I-42d", "property": "relaxed structure and ground state", "method": {"name": "optB86b-vdW", "program": "VASP 6.6.1", "in_general": "The crystal is relaxed with density functional theory in VASP, a plane-wave PAW code, using optB86b-vdW, a nonlocal van der Waals functional, with spin. DFT starts from a learned potential's guess (PET-MAD or PET-OMat) where that lies near the starting structure, and from the starting structure too where the guess goes far. A few collinear magnetic orders are tried wherever a moment survives, and the relaxation keeps the starting symmetry unless such an order lowers it. All this is at 0 K, for perfectly ordered crystals, without zero-point energy, spin–orbit coupling or a Hubbard U. VASP gives the energies, forces and stresses, and our own optimiser moves the atoms and the cell, with the stress corrected for the finite cutoff."}, "structure": {"cell": {"a": 6, "c": 11.35}, "sites": [["Cd", "4a", 0, 0, 0], ["Ge", "4b", 0, 0, 0.5], ["As", "8d", 0.2759, 0.25, 0.125]], "relaxed_in": "optB86b-vdW", "starting_structure": "a calculated one from the Materials Project", "before_relaxation": {"space_group": "I-42d", "cell": {"a": 5.978, "c": 11.329}, "sites": [["Cd", "4a", 0, 0, 0], ["Ge", "4b", 0, 0, 0.5], ["As", "8d", 0.2788, 0.25, 0.125]]}}, "values": {"volume_Å3_per_atom": 25.54, "density_g_per_cm3": 5.44, "formation_energy_eV_per_atom": -0.06, "band_gap_eV": 0.0, "magnetic_order": "none"}, "notes_on_the_results": {"notes": ["Relaxed CdGeAs₂: space group I-42d, 8 atoms in the primitive cell, 25.54 Å³ per atom, 5.44 g/cm³", "Neighbours: Cd has 4 As at 2.65 Å [CdAs₄ tetrahedron, angles 107 to 115°]. Ge has 4 As at 2.46 Å [GeAs₄ tetrahedron]. As has 2 Ge at 2.46 Å and 2 Cd at 2.65 Å.", "Formation energy: −0.060 eV per atom, from hcp Cd (space group P6_3/mmc), Ge (space group Fd-3m) and grey As (space group R-3m).", "Magnetism: no moments survive from a start with parallel spins.", "Band gap (optB86b-vdW): none, or under 0.05 eV, as the valence and conduction bands touch or nearly do. They are at most 0.02 eV apart, and the search goes no further. The density of states at the Fermi level, averaged over about 0.1 eV, is under 0.02 per eV per atom."]}, "run_times": {"this_calculation": ["VASP, optB86b-vdW single point, 3 runs (8 atoms): from 48 s (3×3×3 k-mesh, spin-polarised, light settings) to 68 s (128 k-points) on 16 vCPUs, summing to 2.9 min.", "The learned potential PET-OMat, finite-difference Hessian to precondition DFT's relaxation (8 atoms): 12 s on 4 vCPUs (AMD EPYC).", "VASP, optB86b-vdW relaxation (8 atoms, 75 k-points, 3 steps): 1.9 min on 16 vCPUs (Intel Xeon).", "VASP, optB86b-vdW single point with band energies (8 atoms, 5×5×5 k-mesh, bands at 303 k-points): 4.3 min on 16 vCPUs (Intel Xeon).", "Together these used 2.4 vCPU-hours."]}}